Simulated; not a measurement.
{"material": "amorphous SiO₂/largely crystalline HfO₂ with an oxide layer of 75% Al and 25% Ca", "family": "dipole layers between amorphous silica and largely crystalline hafnia", "design": {"dopant": "Ca", "codopant": "Al", "share": 75}, "added_cations_1e14_per_cm2": {"Al": 5.44, "Ca": 1.81}, "method": "Learned potentials made this structure. NEP89 quenched the two films, and PET-MAD relaxed them, and then, with every mass set to 25 u, melted the middle of the stack at 5000 K, held it at 3200 K for 4.5 ps, cooled it to 1400 K in 9 ps and then to 100 K, and relaxed it. r²SCAN at 500 eV (PAW, Γ point, dipole correction) then relaxed it for up to 12 steps, towards 0.12 eV/Å. Atoms tagged 0 stayed where the potentials put them, and those tagged 2 moved as one body. The undoped stacks' and crystalline oxides' values were calculated beforehand in the DFT code, with the same PAW files. A threshold shift is the vacuum step of a blank, which is the same stack with a layer of HfO₂, less this stack's.", "check_against_measurements": "This method missed its check: for six elements, differences between mean shifts were 0.32 V off, where 0.25 was allowed and predicting no change gives 0.44. That supports a large change's direction, and not its size. The other quantities are unchecked. Measured with Al alone, in other stacks: +40 mV for each 10¹⁴/cm² (Suarez-Segovia et al., IEEE Electron Device Letters), and +0.12 V for 0.56 nm of its oxide (Zheng et al., IEEE Transactions on Electron Devices, 2022). No measured shift was compared for Ca.", "limits": "There is no silicon channel, gate metal or fixed charge, and the layer was put at the interface by hand. The potentials have no explicit long-range electrostatics. PET-MAD's energies favour large dipoles more than r²SCAN's do, so it probably exaggerates differences between layers. The slab's free faces can set its gap. The melt's height is fixed by an assumed volume for each oxide, which the added thickness mostly repeats.", "note": "This is one small glass. Its step scatters from glass to glass by 0.6 to 1.2 V, depending on the layer, so only the mean of many is a prediction. A state's shares are as the DFT code divides it among the atoms, and another division would give other shares.", "zero_of_the_shifts": "The blank only adds HfO₂ to HfO₂, which should shift nothing, yet its vacuum step lies 0.26 ± 0.05 V from that of the stack with no layer, for an unknown cause. So the zero of these shifts is unsure by about that much, and those from the blank were mostly more negative than the measured ones. This layer's mean shift is negative from the blank and positive from the stack with no layer, so the calculation doesn't show which way it moves a threshold.", "threshold_shift_of_all_cells_V": {"mean": -0.211, "standard_error": 0.076, "cells": 126, "mean_from_the_stack_with_no_layer": 0.06}, "r2SCAN": {"vacuum_step_hafnia_less_silica_eV": -1.053, "slab_gap_eV": 4.302, "highest_filled_state_shares": {"O": 0.95, "Si": 0.0, "Hf": 0.05, "Al": 0.0, "Ca": 0.0}, "lowest_empty_state_shares": {"O": 0.38, "Si": 0.0, "Hf": 0.59, "Al": 0.02, "Ca": 0.01}, "threshold_shift_V": -0.506, "largest_force_left_eV_per_angstrom": 0.222, "dopants": {"Al": {"effective_coordination_number": 3.97, "oxygen_bond_angstrom": 1.779, "share_of_its_oxygens_on_Si": 0.29, "share_of_its_oxygens_on_Hf": 0.76}, "Ca": {"effective_coordination_number": 5.12, "oxygen_bond_angstrom": 2.379, "share_of_its_oxygens_on_Si": 0.45, "share_of_its_oxygens_on_Hf": 0.55}}, "Si_O_Si_bridges": 43, "oxygens_on_one_Si": 10, "O_O_bonds": 0}, "structure_from_the_learned_potentials": {"cell_angstrom": [10.5, 10.5, 28.0], "elements": "O O Si O O O O Si Si O O Si O O O Si O O Si Si Si O O Si O O O Si O O Si Si O O O O O Si Si O O O Si Si O O Si O O Si O O O O O O O O O Si O Si Si O O O O Si Si O O Si O Hf O Hf O Hf Hf O O Hf Hf O O O O Hf O O O O O O O Hf O Hf O Hf O Hf O O Hf O O Hf O O O Hf O Hf O O O O O Hf O O O Hf O O O O Hf Hf O Hf Hf Hf O O O Hf O O O O O Hf O Al Ca O O Al O Al O Al O O O O Al O Al Ca O", "tags": "0111010001010011100100100000110011000100101011101110101000011010111101111122111211212222112221121111121221112222222211111211121212211212222112221111111111111111111", "positions_angstrom": [[2.293, 9.936, 7.049], [0.844, 2.231, 11.56], [5.284, 7.783, 12.092], [2.786, 5.338, 10.646], [10.026, 10.475, 7.254], [7.012, 2.288, 14.475], [7.614, 9.796, 5.945], [3.198, 8.731, 6.454], [0.568, 2.601, 8.522], [7.158, 0.318, 10.423], [9.346, 1.275, 5.157], [8.256, 0.432, 11.598], [1.461, 1.271, 8.53], [9.196, 4.045, 5.289], [3.492, 2.834, 10.228], [6.483, 6.096, 9.686], [6.704, 4.794, 15.0], [6.15, 9.936, 8.101], [1.002, 10.329, 7.948], [5.777, 3.968, 11.704], [3.392, 6.002, 7.331], [3.493, 7.612, 7.607], [7.118, 4.239, 12.535], [0.441, 7.893, 5.654], [5.853, 1.203, 6.139], [0.282, 7.858, 7.296], [1.754, 5.787, 7.397], [6.083, 5.442, 6.596], [8.049, 6.017, 10.144], [4.592, 0.448, 10.079], [0.398, 6.431, 8.106], [9.341, 2.633, 6.078], [5.861, 4.703, 10.256], [3.313, 1.131, 12.362], [2.081, 8.043, 5.382], [0.166, 2.857, 6.98], [4.703, 9.292, 5.973], [2.938, 4.171, 9.538], [6.062, 10.117, 6.484], [10.09, 9.16, 5.073], [5.176, 9.347, 12.447], [6.029, 2.026, 8.6], [3.244, 5.63, 12.163], [9.2, 10.286, 5.849], [0.898, 9.419, 9.326], [1.476, 3.82, 9.011], [10.103, 9.122, 10.236], [9.614, 5.577, 7.51], [8.987, 8.308, 9.325], [4.18, 1.651, 11.076], [9.778, 2.614, 9.536], [6.267, 6.156, 8.039], [3.825, 7.132, 12.256], [4.55, 5.86, 6.13], [10.026, 7.904, 11.405], [10.116, 6.56, 5.142], [7.469, 5.895, 5.823], [5.995, 3.833, 6.6], [8.076, 2.392, 7.058], [6.017, 0.535, 9.3], [6.201, 7.286, 13.446], [9.087, 5.544, 5.934], [9.914, 2.825, 11.153], [3.85, 4.76, 8.3], [9.909, 4.358, 11.672], [2.04, 5.55, 13.22], [5.882, 7.329, 10.625], [9.327, 6.958, 10.234], [6.465, 2.39, 7.082], [9.656, 10.46, 10.941], [0.222, 6.31, 9.669], [7.52, 3.759, 14.051], [6.339, 7.596, 18.843], [9.485, 3.572, 17.565], [4.658, 0.752, 20.918], [8.15, 2.014, 22.496], [6.364, 4.976, 19.139], [7.997, 6.088, 18.814], [9.698, 6.823, 15.864], [6.396, 3.165, 22.925], [8.622, 7.757, 17.812], [4.32, 10.149, 14.178], [9.896, 4.6, 21.394], [9.577, 4.789, 19.233], [4.657, 6.002, 20.912], [9.903, 0.724, 22.871], [1.146, 0.758, 20.913], [4.652, 7.262, 22.494], [10.494, 2.369, 16.344], [8.714, 5.375, 16.913], [9.906, 8.415, 22.923], [8.153, 8.73, 21.11], [4.655, 8.729, 21.105], [7.826, 2.567, 17.687], [6.054, 9.68, 15.07], [4.651, 2.014, 22.496], [9.137, 3.708, 14.289], [6.642, 8.7, 17.018], [3.757, 1.301, 15.107], [4.726, 6.33, 18.851], [1.646, 0.239, 17.049], [1.148, 2.015, 22.495], [0.949, 0.852, 14.119], [1.147, 3.482, 21.104], [1.149, 7.265, 22.49], [3.4, 4.764, 19.131], [4.678, 9.704, 17.358], [0.04, 4.957, 13.469], [6.406, 0.724, 22.868], [4.65, 3.476, 21.102], [2.899, 5.972, 22.856], [9.903, 9.852, 21.397], [8.146, 6.008, 20.913], [2.898, 4.595, 21.391], [8.147, 3.481, 21.106], [1.141, 6.005, 20.91], [4.073, 5.294, 15.119], [8.429, 10.277, 17.138], [6.452, 0.004, 19.177], [8.236, 0.975, 18.765], [2.807, 9.975, 19.234], [2.9, 8.412, 22.922], [0.482, 8.294, 16.759], [4.532, 0.646, 18.769], [9.523, 6.518, 13.917], [6.401, 5.972, 22.87], [9.999, 9.986, 19.18], [6.4, 8.414, 22.927], [2.712, 8.893, 17.04], [6.406, 9.848, 21.399], [8.158, 0.757, 20.915], [1.156, 0.917, 18.905], [1.797, 1.78, 15.674], [6.399, 4.599, 21.396], [0.786, 5.446, 15.524], [9.898, 3.166, 22.923], [2.9, 0.723, 22.864], [8.152, 7.262, 22.498], [2.899, 3.164, 22.922], [5.787, 7.058, 16.392], [10.018, 2.089, 18.978], [1.152, 8.732, 21.1], [9.896, 5.974, 22.866], [2.903, 9.848, 21.397], [5.546, 2.364, 11.63], [1.766, 1.848, 12.914], [9.078, 1.306, 14.643], [3.265, 7.294, 17.976], [7.971, 10.085, 12.968], [9.702, 9.114, 17.667], [8.7, 1.975, 11.952], [5.588, 6.136, 14.915], [4.484, 4.602, 12.486], [7.204, 8.82, 13.996], [1.829, 3.254, 14.1], [2.685, 3.539, 16.54], [8.139, 8.226, 15.376], [3.181, 8.904, 15.116], [2.417, 4.748, 15.112], [4.875, 2.364, 17.816], [3.428, 3.372, 18.135], [5.239, 2.999, 15.68], [2.721, 2.068, 19.035]]}, "structure_after_r2SCAN": {"cell_angstrom": [10.5, 10.5, 28.0], "elements": "O O Si O O O O Si Si O O Si O O O Si O O Si Si Si O O Si O O O Si O O Si Si O O O O O Si Si O O O Si Si O O Si O O Si O O O O O O O O O Si O Si Si O O O O Si Si O O Si O Hf O Hf O Hf Hf O O Hf Hf O O O O Hf O O O O O O O Hf O Hf O Hf O Hf O O Hf O O Hf O O O Hf O Hf O O O O O Hf O O O Hf O O O O Hf Hf O Hf Hf Hf O O O Hf O O O O O Hf O Al Ca O O Al O Al O Al O O O O Al O Al Ca O", "tags": "0111010001010011100100100000110011000100101011101110101000011010111101111122111211212222112221121111121221112222222211111211121212211212222112221111111111111111111", "positions_angstrom": [[2.293, 9.936, 7.049], [0.849, 2.249, 11.414], [5.338, 7.891, 12.014], [2.79, 5.381, 10.622], [10.026, 10.475, 7.254], [6.987, 2.457, 14.376], [7.614, 9.796, 5.945], [3.198, 8.731, 6.454], [0.568, 2.601, 8.522], [7.165, 0.363, 10.382], [9.346, 1.275, 5.157], [8.276, 0.543, 11.52], [1.461, 1.271, 8.53], [9.196, 4.045, 5.289], [3.489, 2.869, 10.224], [6.516, 6.129, 9.673], [6.715, 4.991, 14.922], [6.15, 9.936, 8.101], [1.002, 10.329, 7.948], [5.797, 4.04, 11.704], [3.392, 6.002, 7.331], [3.493, 7.612, 7.607], [7.158, 4.35, 12.494], [0.441, 7.893, 5.654], [5.853, 1.203, 6.139], [0.282, 7.858, 7.296], [1.754, 5.787, 7.397], [6.083, 5.442, 6.596], [8.08, 6.034, 10.131], [4.59, 0.484, 10.086], [0.398, 6.431, 8.106], [9.341, 2.633, 6.078], [5.865, 4.757, 10.25], [3.296, 1.198, 12.352], [2.081, 8.043, 5.382], [0.166, 2.857, 6.98], [4.703, 9.292, 5.973], [2.927, 4.196, 9.532], [6.062, 10.117, 6.484], [10.09, 9.16, 5.073], [5.27, 9.46, 12.366], [6.029, 2.026, 8.6], [3.29, 5.747, 12.11], [9.2, 10.286, 5.849], [0.908, 9.421, 9.318], [1.469, 3.83, 9.009], [10.088, 9.171, 10.204], [9.614, 5.577, 7.51], [8.98, 8.343, 9.291], [4.191, 1.705, 11.067], [9.742, 2.674, 9.477], [6.267, 6.156, 8.039], [3.877, 7.246, 12.118], [4.55, 5.86, 6.13], [10.017, 7.974, 11.376], [10.116, 6.56, 5.142], [7.469, 5.895, 5.823], [5.995, 3.833, 6.6], [8.076, 2.392, 7.058], [6.004, 0.544, 9.286], [6.241, 7.428, 13.382], [9.087, 5.544, 5.934], [9.922, 2.896, 11.084], [3.85, 4.76, 8.3], [9.956, 4.408, 11.652], [2.067, 5.76, 13.154], [5.962, 7.408, 10.572], [9.332, 7.009, 10.217], [6.465, 2.39, 7.082], [9.659, 10.539, 10.859], [0.223, 6.341, 9.668], [7.552, 3.921, 14.032], [6.272, 8.062, 18.728], [9.57, 4.078, 17.355], [4.632, 1.216, 20.587], [8.124, 2.478, 22.166], [6.358, 5.391, 18.829], [7.949, 6.567, 18.531], [9.732, 7.182, 15.607], [6.37, 3.629, 22.594], [8.556, 8.313, 17.707], [4.298, 10.36, 14.029], [9.87, 5.064, 21.063], [9.574, 5.301, 18.941], [4.631, 6.466, 20.581], [9.877, 1.187, 22.54], [1.12, 1.221, 20.582], [4.626, 7.725, 22.163], [10.992, 2.813, 16.752], [8.702, 5.852, 16.677], [9.879, 8.879, 22.593], [8.127, 9.194, 20.779], [4.629, 9.193, 20.774], [7.955, 2.983, 17.226], [6.031, 9.88, 14.94], [4.625, 2.478, 22.166], [9.162, 3.838, 14.368], [6.614, 9.129, 16.938], [3.796, 1.492, 15.031], [4.731, 6.736, 18.478], [1.487, 0.52, 16.823], [1.121, 2.478, 22.164], [0.849, 1.137, 14.1], [1.121, 3.945, 20.773], [1.123, 7.729, 22.159], [3.396, 5.172, 18.814], [4.64, 10.025, 17.127], [0.083, 5.046, 13.428], [6.38, 1.188, 22.537], [4.624, 3.94, 20.771], [2.873, 6.436, 22.525], [9.877, 10.316, 21.066], [8.12, 6.471, 20.582], [2.872, 5.059, 21.06], [8.121, 3.944, 20.775], [1.115, 6.469, 20.579], [4.092, 5.755, 14.973], [8.491, 10.742, 16.75], [6.479, 0.355, 18.775], [8.221, 1.445, 18.427], [2.762, 10.404, 18.914], [2.874, 8.876, 22.591], [0.457, 8.618, 16.523], [4.501, 1.016, 18.49], [9.571, 6.641, 13.727], [6.374, 6.436, 22.539], [9.962, 10.517, 18.838], [6.374, 8.878, 22.596], [2.64, 9.261, 16.894], [6.38, 10.311, 21.068], [8.132, 1.22, 20.584], [1.02, 1.528, 18.555], [1.904, 2.067, 15.542], [6.372, 5.063, 21.065], [0.802, 5.632, 15.447], [9.872, 3.63, 22.593], [2.874, 1.187, 22.533], [8.126, 7.726, 22.167], [2.873, 3.628, 22.591], [5.86, 7.309, 16.409], [9.842, 2.627, 18.924], [1.126, 9.196, 20.769], [9.87, 6.437, 22.535], [2.877, 10.312, 21.066], [5.544, 2.431, 11.642], [1.715, 1.977, 12.822], [8.935, 1.334, 14.657], [3.16, 7.662, 17.789], [7.99, 10.243, 12.898], [9.72, 9.561, 17.366], [8.698, 2.081, 11.875], [5.684, 6.406, 14.893], [4.492, 4.679, 12.472], [7.15, 9.014, 13.862], [1.802, 3.461, 13.923], [2.94, 3.835, 16.233], [8.169, 8.483, 15.186], [3.126, 9.175, 14.94], [2.482, 5.088, 14.982], [4.998, 2.749, 17.648], [3.533, 3.749, 17.899], [5.207, 3.265, 15.488], [2.761, 2.43, 18.69]]}, "run_times": ["melt and quench of 2 cells with the learned potential PET-MAD, 64 runs (163 atoms): 1,989 to 5,285 s each on 4 vCPUs (AMD EPYC, Intel Xeon).", "r²SCAN relaxation, 127 runs (163 atoms): 100 to 832 s each on 16 vCPUs (AMD EPYC, Intel Xeon).", "HSE06 single point, 4 runs (163 atoms): 403 to 799 s each on 16 vCPUs (AMD EPYC, Intel Xeon)."]}